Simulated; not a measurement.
{"formula": "MgHgUI6", "space_group": "P312", "property": "band gap", "method": {"name": "HSE06, without phonons or spin–orbit coupling", "program": "dft", "known_error": "We have no test on such magnets, and in our tests on four magnetic dioxides of actinides HSE06 missed the measured gap by 0.3 eV on average."}, "notes": ["The least direct gap is taken within one spin.", "Spin–orbit coupling, which is left out, splits a partly filled f shell, and may change this gap markedly.", "The remaining notes are on the crystal's structure and ground state.", "A partly filled 5f shell has several states in r²SCAN, and a calculation can end in one that is up to 0.1 eV per atom above the lowest, with another gap and another ranking of the magnetic orders.", "The ground state's moments on uranium are the spins alone, without the orbital moments that spin–orbit coupling brings. The real moments on uranium, and their order, may be quite different, or they may vanish.", "r²SCAN puts the filled 5f levels of uranium too high and the empty ones too low, so the real gap may be much wider than r²SCAN's, as it was by 1.5 to 2 eV in our tests of three dioxides.", "r²SCAN+rVV10 can choose the wrong magnetic order, or give one to a crystal that really has none."], "caution": "Some of these results are doubtful; see the notes after them.", "values": {"band_gap_eV": 1.38, "gap_type": "between opposite spins", "valence_top_at": "A", "conduction_bottom_at": "L", "least_direct_gap_eV": 1.44, "least_direct_gap_at": "A", "band_gap_with_spin_orbit_eV": null}, "structure": {"cell": {"a": 7.428, "c": 8.572}, "sites": [["Mg", "1a", 0, 0, 0], ["Hg", "1d", "1/3", "2/3", 0.5], ["U", "1e", "2/3", "1/3", 0], ["I", "6l", 0.324, 0.0113, 0.2022]], "relaxed_in": "r²SCAN+rVV10", "starting_structure": "a calculated one from the Alexandria database"}, "ground_state": {"method": "r²SCAN+rVV10", "program": "dft", "energy_above_hull_meV_per_atom": 114, "band_gap_eV": 0.42, "band_gap_with_spin_orbit_eV": 0.51, "magnetic_order": "ferromagnetic", "kind_of_order_is_decided_in_this_method": false}, "notes_on_the_results": {"notes": ["The valence top is in the minority spin, and the conduction bottom in the other.", "HSE06's state is the lower of two that were found with the d or f orbitals filled differently, by 2 meV per atom.", "HSE06 with spin–orbit coupling isn't set up here for magnets. The change that the coupling makes in r²SCAN+rVV10 would leave a gap of 1.47 eV, but what it does to this partly filled shell there needn't hold in HSE06.", "The remaining notes are on the crystal's structure and ground state.", "The crystal's strongest bonds, judged by their lengths, formed layers before its relaxation, and now form a three-dimensional network.", "The magnetic order is undecided, since the lowest states are too close to rank with confidence. The spins lie 7.4 Å or more apart and hardly couple, so they would be paramagnetic at all but the lowest temperatures.", "A distortion to a lower symmetry strains the crystal by up to 0.6% and shifts atoms by up to 0.04 Å, which is averaged out in the structure that is given."]}, "run_times": {"this_property": ["HSE06 single point with band energies, 2 runs (9 atoms, 3×3×3 k-mesh, bands at 7 k-points, spin-polarised): 16 to 24 min each on 16 vCPUs (Intel Xeon).", "PBEsol+U single point, 2 runs (9 atoms, 8 k-points, spin-polarised): 29 to 79 s each on 4 vCPUs (Intel Xeon).", "PBEsol+U search for the lowest filling of the orbitals (9 atoms, 8 k-points, spin-polarised, light settings): 6.5 min on 4 vCPUs (Intel Xeon).", "Together these used 11 vCPU-hours."]}}